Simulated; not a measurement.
{"formula": "Sc5AlSb2", "space_group": "I4/mcm", "property": "Mössbauer parameters", "of": {"nucleus": "121Sb"}, "method": {"name": "r²SCAN", "program": "dft", "known_error": "In our tests its isomer shifts missed 16 measured ones by 0.5 mm/s on average, and its quadrupole couplings missed 83 measured ones of various elements, three of them Sb's, by 10% in the median."}, "notes": ["The parameters are for atoms at rest. Velocities are for the γ ray of 37.13 keV. The coupling is eQVzz, for the ground level's tabulated quadrupole moment Q of −543 mb (Stone, IAEA, INDC(NDS)-0833, 2021).", "The hyperfine field rests on the calculated magnetic order, leaves out its orbital and dipolar parts, and isn't given as a value. At Sb in Pd₂MnSb it was 15% too large (Phys. Rev. C 13, OSTI 7362589).", "The isomer shift is against InSb, from the density at the nucleus by a straight line that is fitted to the measured shifts of 16 sites. In our tests that line put InSb itself at +0.47 mm/s, and not at zero. How well it ranks similar crystals hasn't been tested.", "Spin–orbit coupling is left out, which can move the gradients at and beside Sb. In our tests it moved some heavy elements' by next to nothing, and Bi's in Bi₂Se₃ by over half.", "The gradients are those of the magnetic state, whose order, uneven filling of the orbitals or slight distortion can give a site a gradient or an asymmetry that the structure's symmetry forbids.", "Where the asymmetry is near 1, the signs and Vzz's axis say little.", "The remaining notes are on the crystal's structure and ground state.", "r²SCAN can give a metal moments that are too large, or that the real one lacks, and can choose the wrong order."], "values": {"sites": {"Sb": {"isomer_shift_mm_per_s": 1.82, "quadrupole_coupling_mm_per_s": 4.94, "Vzz_1e21_V_per_m2": -11.3, "asymmetry": 0.87, "Vzz_axis": "at right angles to c", "contact_hyperfine_field_T": null}}}, "structure": {"cell": {"a": 11.205, "c": 5.677}, "sites": [["Sc", "4b", 0, 0.5, 0.25], ["Sc", "16k", 0.0781, 0.2148, 0], ["Al", "4a", 0, 0, 0.25], ["Sb", "8h", 0.161, 0.661, 0]], "relaxed_in": "r²SCAN", "starting_structure": "a guess, made by putting other elements into another crystal's structure, and relaxing or resizing it with learned potentials"}, "ground_state": {"method": "r²SCAN", "program": "dft", "energy_above_hull_meV_per_atom": 0, "magnetic_order": "ferromagnetic"}, "notes_on_the_results": {"notes": ["At Sb the calculation gives a contact hyperfine field of −7.3 T, counted as positive along the crystal's net spin moment.", "By Löwdin's projections, Sb's valence shell holds 1.56 s and 4.06 p electrons, of which the p orbital along the axis of Vzz holds 1.38 electrons, and the two across it 1.34 each on average. These counts move charge from anions to cations, so they compare only between sites with like neighbours, and to about 0.03 electron. In our tests an imbalance of under 0.2 electron followed the gradient poorly. In a few test crystals an s electron was worth about −19 mm/s of shift, and a p electron +1."]}, "run_times": {"this_property": ["r²SCAN single point with electric field gradients, 2 runs (16 atoms, spin-polarised): 46 s (320 k-points) and 2.2 min (648 k-points) on 16 vCPUs (Intel Xeon).", "r²SCAN single point (16 atoms, 320 k-points, spin-polarised): 77 s on 16 vCPUs (Intel Xeon).", "Together these used 69 vCPU-minutes."]}}